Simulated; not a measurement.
{"formula": "ScAl2F9", "space_group": "P-3m1", "property": "spin–orbit splittings at the band edges", "method": {"name": "r²SCAN with spin–orbit coupling", "program": "dft", "known_error": "In our tests on 11 semiconductors with no atom heavier than tellurium, r²SCAN's split-off energies were typically 5% under the measured ones (in Carrier and Wei, arXiv:cond-mat/0403409), while its gaps are usually too narrow, and its spin splittings have had only one test against measurement (Sakano et al., arXiv:1205.3005)."}, "notes": ["The bands, and so the gap, were made self-consistent with spin–orbit coupling, with no atom moved.", "The crystal has an inversion, which with time reversal keeps every level twofold, so no band's spins are split.", "The remaining notes are on the crystal's structure and ground state.", "The gap of a halide in r²SCAN is typically 25 to 35% too narrow, by our tests."], "values": {"r²SCAN_gap_without_the_coupling_eV": 7.45, "r²SCAN_gap_with_the_coupling_eV": 7.44, "valence_top_at": "A", "conduction_bottom_at": "Γ", "valence_spin_splitting_meV": 0, "valence_spin_splitting_coefficient_α_eV_Å": 0, "conduction_spin_splitting_meV": 0, "conduction_spin_splitting_coefficient_α_eV_Å": 0}, "structure": {"cell": {"a": 5.269, "c": 6.531}, "sites": [["Sc", "1a", 0, 0, 0], ["Al", "2d", "1/3", "2/3", 0.3471], ["F", "3f", 0.5, 0, 0.5], ["F", "6i", 0.1749, 0.8251, 0.1843]], "relaxed_in": "r²SCAN", "starting_structure": "a calculated one, made by putting other elements into a structure from the Materials Project or the Crystallography Open Database and relaxing it with the learned potential PET-OMat"}, "ground_state": {"method": "r²SCAN", "program": "dft", "energy_above_hull_meV_per_atom": 15, "magnetic_order": "none"}, "notes_on_the_results": {"notes": ["Without the coupling, the valence edge at A has three levels within 4.1 meV. With it, the second pair of levels there lies 3.1 meV lower than the first, and the third 35 meV lower. The closest fit to one threefold level has a split-off energy of 33 meV. That doesn't count as a value, since unrelated levels can fit so small an energy by chance.", "Without the coupling, the conduction edge at L has three levels within 165 meV. With it, the second pair of levels there lies 130 meV higher than the first, and the third 169 meV higher. The closest fit to one threefold level has a split-off energy of 26 meV. That doesn't count as a value, since unrelated levels can fit so small an energy by chance."]}, "run_times": {"this_property": ["r²SCAN+SOC single point with band energies (12 atoms, 72 k-points, with a search for the band edges over many further k-points): 7 s on 16 vCPUs (AMD EPYC)."]}}